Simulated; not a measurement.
{"formula": "CuSnSeF", "space_group": "P4/nmm", "property": "Seebeck coefficient against doping and temperature", "of": {"carriers": "holes"}, "method": {"name": "Boltzmann equation at a constant relaxation time, on r²SCAN's bands with spin–orbit coupling", "program": "The DFT code and BoltzTraP2 26.3.1", "known_error": "In our tests on 18 doped crystals with gaps under 1 eV in r²SCAN, it missed 76 measured coefficients by 24 μV/K in the median, and nine in ten by under 100. Our checks add no k-points between the lines that a note describes, so a value can occasionally be off by several times what they show, above all where many bands cross near an edge, as in a supercell."}, "notes": ["Each mass is that of one parabolic band with as many holes and the same conductivity or Seebeck coefficient. Those are of the holes alone, and count the undoped crystal's own among them.", "While one sign of carrier conducts, the coefficient depends on how the relaxation time changes with energy, and not on its length. The second set of values has scattering in proportion to the density of states, which in doped crystals missed measurements by more, nearly always falling short, and sometimes had the wrong sign.", "The highest power factor is sought among the dopings of 10¹⁷ to 10²¹ per cm³ that give the coefficient the carriers' own sign, and leave the Fermi level within 0.5 eV of the gap.", "Doping only moves the Fermi level in the static crystal's bands, which is crude at 10²¹ per cm³. Phonon drag and polarons are left out, and whether the crystal can be so doped or so heated isn't calculated.", "The remaining notes are on the crystal's structure and ground state.", "r²SCAN puts Cu's and Ag's filled d levels too high, so such a compound's gap is typically 0.6 to 1.1 eV too narrow, and can close."], "caution": "Some of these results are doubtful; see the notes after them.", "structure": {"origin_choice": 2, "cell": {"a": 3.959, "c": 9.03}, "sites": [["Cu", "2a", 0.75, 0.25, 0], ["Sn", "2c", 0.25, 0.25, 0.3337], ["Se", "2c", 0.25, 0.25, 0.8288], ["F", "2b", 0.75, 0.25, 0.5]], "relaxed_in": "r²SCAN", "starting_structure": "a calculated one from the Open Quantum Materials Database"}, "values": {"net_doping_per_cm3": [1e+18, 1e+19, 1e+20, 1e+21], "seebeck_coefficient_microvolt_per_K": {"300 K": [643, 445, 251, 80], "600 K": [674, 518, 320, 129], "900 K": [-72, 420, 354, 158]}, "seebeck_coefficient_with_scattering_by_density_of_states_microvolt_per_K": {"300 K": [600, 402, 214, 71], "600 K": [513, 491, 297, 116], "900 K": [-324, 190, 331, 143]}, "seebeck_coefficient_by_axis_microvolt_per_K": {"a": {"300 K": [644, 446, 253, 80], "600 K": [688, 519, 322, 130], "900 K": [31, 454, 355, 159]}, "c": {"300 K": [599, 401, 204, 34], "600 K": [267, 457, 264, 77], "900 K": [-543, -271, 278, 110]}}, "conductivity_over_relaxation_time_1e18_per_ohm_m_s": {"300 K": [0.04, 0.4, 4.0, 38], "600 K": [0.04, 0.38, 3.8, 36], "900 K": [0.26, 0.42, 3.6, 34]}, "conductivity_over_relaxation_time_by_axis_1e18_per_ohm_m_s": {"a": {"300 K": [0.058, 0.58, 5.8, 56], "600 K": [0.057, 0.56, 5.6, 54], "900 K": [0.32, 0.6, 5.3, 50]}, "c": {"300 K": [0.0045, 0.044, 0.41, 2.1], "600 K": [0.0037, 0.028, 0.27, 1.7], "900 K": [0.14, 0.06, 0.2, 1.4]}}, "undoped_seebeck_coefficient_microvolt_per_K": {"600 K": -247, "900 K": -172}, "undoped_seebeck_coefficient_with_scattering_by_density_of_states_microvolt_per_K": {"600 K": -570, "900 K": -362}, "undoped_seebeck_coefficient_by_axis_microvolt_per_K": {"a": {"600 K": -112, "900 K": -77}, "c": {"600 K": -722, "900 K": -543}}, "undoped_conductivity_over_relaxation_time_1e18_per_ohm_m_s": {"600 K": 0.013, "900 K": 0.27}, "undoped_conductivity_over_relaxation_time_by_axis_1e18_per_ohm_m_s": {"a": {"600 K": 0.015, "900 K": 0.32}, "c": {"600 K": 0.0086, "900 K": 0.17}}, "undoped_carriers_of_each_sign_per_cm3": {"600 K": 1.1e+17, "900 K": 2.5e+18}, "fermi_level_below_the_valence_band_top_eV": {"300 K": [-0.13, -0.07, 0.0, 0.11], "600 K": [-0.31, -0.19, -0.07, 0.09], "900 K": [-0.42, -0.33, -0.15, 0.07]}, "conductivity_mass_in_electron_masses": {"300 K": [0.7, 0.7, 0.71, 0.74], "600 K": [0.74, 0.74, 0.74, 0.78], "900 K": [0.79, 0.79, 0.79, 0.83]}, "seebeck_mass_in_electron_masses": {"300 K": [3.2, 3.2, 3.2, 2.8], "600 K": [2.8, 2.8, 2.8, 2.5], "900 K": [2.5, 2.5, 2.4, 2.2]}, "highest_power_factor_over_relaxation_time_1e10_W_per_m_K2_s": {"300 K": 32, "600 K": 64, "900 K": 87}, "doping_at_that_power_factor_per_cm3": {"300 K": 4e+20, "600 K": 6e+20, "900 K": 8e+20}, "seebeck_coefficient_at_that_power_factor_microvolt_per_K": {"300 K": 152, "600 K": 169, "900 K": 178}, "gap_of_these_bands_eV": 0.76}, "ground_state": {"method": "r²SCAN", "program": "dft", "energy_above_hull_meV_per_atom": 111, "magnetic_order": "none"}, "notes_on_the_results": {"notes": ["The undoped crystal's own electrons and holes change the coefficient by 10 μV/K or more up to 10¹⁸ per cm³ at 600 K and up to 10¹⁹ at 900 K, and the second set's often at heavier doping and lower temperature too. Those values, of which some even have their sign reversed, hang on the gap, and on giving electrons and holes the same relaxation time. r²SCAN usually makes a gap too narrow. HSE06 gives these bands a gap of 1.23 eV.", "The bands have a gap of 0.76 eV, against a gap of 0.79 eV without spin–orbit coupling.", "Within 0.3 eV of their top, the valence bands have maxima at a point near k = (0.17, 0.16, 0.5) (4 valleys). Here k is in the reciprocal axes of the conventional cell. Valleys with a barrier of under 15 meV between them count as one. Where two bands cross, the interpolation can make the crossing look like a valley.", "The sums count the calculated bands' states within 1.2 eV of the band edges, with BoltzTraP2's limit on the Fermi function's argument (fd._FD_XMAX) set to 60. For the second set, our script finds the mean squared velocity at each energy in bins of 0.005 meV, on up to eight randomly shifted k-meshes.", "BoltzTraP2 interpolated the bands from 1,490 k-points that symmetry leaves distinct, and misses further points near the edges by about 1 meV. The crystal's lattice planes lie up to 9.0 Å apart, so each k-point near a band edge was put on a line of 16 across the zone, at right angles to those planes. As a check, the sums were repeated with lines of half as many, and with a Fourier series that is smoother from one line to the next, each time with other random shifts. That changes the given tables of Seebeck coefficients and conductivities by 5% or less, with a coefficient's size taken as at least 86 μV/K and at most 500.", "The undoped values hang on the gap, and the coefficient above all on the assumption that electrons and holes have the same relaxation time. At 300 K so few carriers cross the gap that they aren't given.", "The values without an axis are for grains of all orientations side by side. It can conduct under 5% as well along c as it does at best, so the coefficient there is of little use, and a few carriers of the other sign can set it."]}, "run_times": {"this_property": ["r²SCAN+SOC single point with band energies, 3 runs (8 atoms, 128 k-points): from 11 s (bands at 40 k-points) to 60 s (bands at 259 k-points) on 16 vCPUs (Intel Xeon), summing to 1.7 min.", "r²SCAN+SOC single point with band energies (8 atoms, 128 k-points, bands at 12 k-points): 38 s on 4 vCPUs (Intel Xeon).", "r²SCAN+SOC single point with band energies, 5 runs (8 atoms, 128 k-points): from 2.5 min to 3.0 min (both of those: bands at 208 k-points) on 4 vCPUs (Intel Xeon), summing to 14 min.", "BoltzTraP2, band interpolation and Boltzmann transport, 3 runs (8 atoms, 6 bands): from 26 s to 44 s (both of those: 1,490 irreducible k-points) on 4 vCPUs (AMD EPYC), summing to 99 s.", "BoltzTraP2, band interpolation and search for valleys (8 atoms, 6 bands, 453 irreducible k-points): 11 s on 4 vCPUs (AMD EPYC).", "Together these used 92 vCPU-minutes."]}}